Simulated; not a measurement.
{"material": "P4/nmm LaOF(001) on Fm-3m Pt(100)", "what": "A dielectric film's permittivity, and the inverse capacitance of its ideal interface, calculated in r²SCAN+rVV10", "check_against_measurements": "The interface capacitance from this method failed its check against measurements, so it is only an ideal, abrupt interface's and shouldn't be taken for a real device's. On six measured capacitors it did worse than guessing, being about 60 m²/F too low for two of amorphous Al₂O₃, for which sapphire stood in, and from 7 too low to 9 too high for the others. The permittivities were far better than guessing, but also missed the bars that were set beforehand: the static one through a few crystals with soft modes, and the electronic one narrowly.", "cell": {"method": "Both lattices are from r²SCAN+rVV10 in VASP, and the electrode is strained to fit the film. This is the pair's smallest fit, whose faces needn't be those that would grow. The learned potential PET-MAD, with D3's dispersion, relaxed 32 placings and chose the endings and how the two lie. r²SCAN+rVV10 in our DFT code then relaxed the stack to 0.01 eV/Å, within any symmetry that it nearly had, and with the electrode's last 3 Å held where that potential left it. The DFT runs have no spin. It wasn't searched for unstable modes, and nothing tests whether the two would react.", "film": {"bulk_lattice_lengths_A": [4.059, 4.059, 5.797], "atoms": 24, "thickness_between_outer_atoms_A": 22.1, "plane_at_the_interface_before_relaxing": "1 F"}, "electrode": {"bulk_lattice_lengths_A": [3.935, 3.935, 3.935], "atoms": 10, "thickness_between_outer_atoms_A": 7.4, "plane_at_the_interface_before_relaxing": "2 Pt", "strain_in_the_plane": "+3.1% and +3.1%"}, "shortest_distance_across": "2.16 Å, from the electrode's Pt to the film's F"}, "definitions": "The permittivity is along the film's normal. For a film of thickness t, 1/C per area is t/(ε ε₀) plus this one interface's inverse capacitance, and a capacitor's other interface adds its own. t counts from where the film would begin if all its atoms had the density of its middle, and each Å by which that plane is moved into the film adds 11.29/ε m²/F. A negative value only means that the film acts thinner than t. The added oxide thickness is the same quantity in Å of SiO₂. The electrode's imperfect screening is included. A small part of that, the Fermi level's rise within its bands, was worked out from its levels outside the program. Here t counts from 1.32 Å above the electrode's highest atom. Our DFT code's own output counts t from the input's dielectric_boundary, midway between the two sides, and lacks that small part, so it prints another value.", "with_relaxed_ions": {"method": "r²SCAN+rVV10, on 7×7 k-points with 0.15 eV of Gaussian smearing. A charged sheet over the film draws in 3×10¹² electrons per cm², and the values come from a straight line through the potential's change in the film. The ions relax in its field, at 0 K, with the film free along its normal and in shear but clamped in its plane. Constant forces cancel those that the first relaxation left.", "program": "Our DFT code (PAW, 500 eV)", "known_error": "The permittivity was a median of 4% from measurements at room temperature, on 39 crystals, but four of the five measured above 30 came out 18 to 110% too high. The inverse capacitance failed its check, and in trials on about 40 stacks a thicker film, a tighter relaxation or an electrode's finer k-mesh moved it by up to 0.8 m²/F, but for one that then fell into another structure.", "warnings": ["Some of these results are doubtful; see the notes after them."], "errors_from_the_lines_bend_and_any_leak_alone": {"permittivity": 0.5, "inverse_capacitance_m2_per_F": 0.6}, "static_permittivity": 10.7, "inverse_interface_capacitance_m2_per_F": 0.2, "added_oxide_thickness_A": 0.1, "notes_on_the_results": {"warnings": ["The gate stack's results may be inaccurate because the permittivity varies by 4.7% near the middle of the film. Use a thicker film of one material."]}}, "with_frozen_ions": {"method": "r²SCAN+rVV10, on 7×7 k-points with 0.15 eV of Gaussian smearing. A charged sheet over the film draws in 3×10¹² electrons per cm², and the values come from a straight line through the potential's change in the film. The ions are frozen.", "program": "Our DFT code (PAW, 500 eV)", "known_error": "The permittivity was 5% too high on average, against 36 measured crystals. This inverse capacitance wasn't compared with measurements. A k-mesh twice as fine moved it by up to 0.3 m²/F on ten electrodes. VASP repeated it within 0.5 on five of the six stacks that had a value in both codes.", "warnings": ["Some of these results are doubtful; see the notes after them."], "errors_from_the_lines_bend_and_any_leak_alone": {"permittivity": 0.06, "inverse_capacitance_m2_per_F": 0.8}, "electronic_permittivity": 3.15, "inverse_interface_capacitance_m2_per_F": -1.0, "added_oxide_thickness_A": -0.3, "notes_on_the_results": {"warnings": ["The gate stack's results may be inaccurate because the permittivity varies by 1.8% near the middle of the film. Use a thicker film of one material."]}}, "bulk_crystal": {"method": "The dielectric response of the film's bulk crystal in r²SCAN+rVV10, along the film's normal, at 0 K and in a fixed cell", "program": "our DFT code", "known_error": "Against measurements, the electronic value was 5% too high on average (41 crystals). The static one was a median of 5% off (43), but up to 60% too high where a mode is soft, and over three times too high in rutile.", "pressure_at_this_lattice_GPa": 0.3, "static_permittivity": 10.7, "electronic_permittivity": 3.15}, "structure": {"about": "As relaxed above. The first 24 atoms are the film's.", "cell_in_the_plane_A": [[4.059, 0.0], [0.0, 4.059]], "symbols": "F La O O La F F La O O La F F La O O La F F La O O La F Pt Pt Pt Pt Pt Pt Pt Pt Pt Pt", "positions_A": "0.00 4.49 37.64; 4.06 2.46 36.30; 4.06 0.43 34.89; 2.03 2.46 35.17; 2.03 4.49 33.76; 0.00 0.43 32.06; 2.03 2.46 32.18; 0.00 2.47 30.47; 0.00 0.44 29.19; 2.03 2.47 29.23; 2.03 0.44 27.96; 0.00 0.44 26.30; 2.03 2.47 26.32; 0.00 2.48 24.67; 0.00 0.45 23.41; 2.03 2.48 23.41; 2.03 0.45 22.15; 0.00 0.46 20.51; 2.03 2.48 20.51; 4.06 2.49 18.86; 4.06 0.47 17.62; 2.03 2.48 17.62; 2.03 4.49 16.39; 0.00 2.65 15.54; 4.06 2.88 6.00; 4.06 0.85 7.81; 4.06 2.86 9.64; 4.06 0.83 11.47; 4.06 2.95 13.40; 2.03 0.85 6.00; 2.03 2.88 7.81; 2.03 0.84 9.64; 2.03 2.88 11.47; 2.03 0.86 13.26"}, "run_times": ["structure search with the learned potential PET-MAD and D3 (34 atoms): 87 s on 16 vCPUs (AMD EPYC).", "r²SCAN+rVV10 relaxation of the stack in our DFT code (34 atoms): 165 s on 16 vCPUs (AMD EPYC).", "r²SCAN+rVV10 gating of the stack with frozen ions in our DFT code (34 atoms): 135 s on 16 vCPUs (AMD EPYC).", "r²SCAN+rVV10 gating of the stack with relaxed ions in our DFT code (34 atoms): 525 s on 16 vCPUs (AMD EPYC).", "r²SCAN+rVV10 dielectric response of the bulk crystal in our DFT code (6 atoms): 29 s on 16 vCPUs (AMD EPYC)."]}